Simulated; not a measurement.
{"formula": "FeRh5Ir2", "space_group": "I4/mmm", "property": "relaxed structure and formation energy", "method": {"name": "r²SCAN", "program": "dft", "known_error": "On magnetic metals in our tests, it missed measured formation enthalpies by 0.08 eV per atom and volumes by 2% on average. Its competing phases and elements may have used any of our builds. Put on one zero, their energies agreed within 0.13 meV per atom in nine of ten, but about one magnetic run in fifty ended in another state."}, "notes": ["A learned potential took the relaxation's first steps, and DFT finished it. No distortion of lower symmetry was looked for, except any that an order of spins or orbitals brings, so the crystal may be unstable against one.", "The values with spin–orbit coupling rest on a further run, with no atom moved and the spins started along c. All the others leave it out.", "The hull is built from a list of measured and predicted phases of these elements, in the same method. Most of those were relaxed by a learned potential and then loosely by DFT, which in a few left the potential's cell as it was.", "In our tests the cohesive energies of 22 transition metals missed by 0.4 eV per atom on average, and a compound carries its elements' errors in proportion.", "The states at the Fermi level are averaged over about 0.1 eV.", "A label such as Rh1 counts that element's sites, in the structure's order.", "The formation energy is relative to ferromagnetic bcc Fe, fcc Rh and fcc Ir.", "Our list of phases has no other structure of this formula, so none was compared.", "r²SCAN puts the magnetic metals Cr, Fe and Co too low in energy beside many of their compounds, so one that has been made can seem unstable, most of all where that element is among its competing phases. In our tests, the formation energies of CoSb, Co₂P, Zr₂Co, HfCo₂, FeGe, FeSi and Cr₃Si lay about 0.1 to 0.2 eV per atom above measured ones, but those of Pt's alloys with Cr or Fe (CrPt₃, FePt, FePt₃ and Fe₃Pt) lay about as far below.", "A non-collinear magnetic order, of which none was calculated, may be lower.", "r²SCAN can give a metal moments that are too large, or that the real one lacks, and can choose the wrong order."], "caution": "Some of these results are doubtful; see the notes after them.", "structure": {"cell": {"a": 3.798, "c": 15.24}, "sites": [["Fe", "2a", 0, 0, 0], ["Rh", "2b", 0, 0, 0.5], ["Rh", "8g", 0, 0.5, 0.1253], ["Ir", "4e", 0, 0, 0.2508]], "relaxed_in": "r²SCAN", "before_relaxation": {"source": "a calculated one from the Alexandria database", "space_group": "I4/mmm", "cell": {"a": 3.837, "c": 15.308}, "sites": [["Fe", "2a", 0, 0, 0], ["Rh", "2b", 0, 0, 0.5], ["Rh", "8g", 0, 0.5, 0.1246], ["Ir", "4e", 0, 0, 0.2507]]}}, "values": {"formation_energy_eV_per_atom": -0.052, "energy_above_hull_meV_per_atom": 30, "cohesive_energy_eV_per_atom": 5.82, "band_gap_eV": 0.0, "states_at_fermi_level_per_eV_per_atom": 0.91, "unenhanced_sommerfeld_coefficient_mJ_per_K2_per_mol_of_atoms": 2.15, "density_g_per_cm3": 14.43, "volume_Å3_per_atom": 13.74, "magnetic_order": "antiferromagnetic", "kind_of_order_is_decided_in_this_method": false, "net_moment_μB_per_formula_unit": 0.0, "formation_energy_with_spin_orbit_eV_per_atom": -0.058, "band_gap_with_spin_orbit_eV": 0.0, "states_at_fermi_level_with_spin_orbit_per_eV_per_atom": 0.92, "dimensions_of_bonding": 3, "is_polar": false, "nearest_neighbours_Å": {"Rh–Ir": 2.68, "Fe–Rh": 2.69}, "neighbours": {"Fe": "12 Rh at 2.69 Å [cuboctahedron]", "Rh1": "4 Fe at 2.69 Å and 8 Rh at 2.69 Å [cuboctahedron]", "Rh2": "4 Ir (2 at 2.68 and 2 at 2.70 Å), 6 Rh at 2.69 Å and 2 Fe at 2.69 Å [cuboctahedron]", "Ir": "8 Rh (4 at 2.68 and 4 at 2.70 Å) and 4 Ir at 2.69 Å [cuboctahedron]"}, "shortest_distances_of_other_pairs_Å": {"Fe–Fe": 3.8, "Fe–Ir": 3.82}, "lowest_mixture_of_other_formulas": [{"formula": "FeRh6Ir", "space_group": "Fm-3m", "share_of_atoms": 0.667, "formation_energy_eV_per_atom": -0.083, "structure_is_by_analogy": true}, {"formula": "RhIr2", "space_group": "Immm", "share_of_atoms": 0.25, "formation_energy_eV_per_atom": -0.027, "structure_is_from": "Alexandria"}, {"formula": "FeRh", "space_group": "Pm-3m", "share_of_atoms": 0.083, "formation_energy_eV_per_atom": -0.235, "structure_is_from": "the Materials Project"}], "energy_above_that_mixture_meV_per_atom": 30}, "notes_on_the_results": {"notes": ["The magnetic order is undecided, since the lowest states are too close to rank with confidence."]}, "run_times": {"relaxation_and_ground_state": ["The learned potential PET-OMat, first guess at the structure, which DFT may not use (8 atoms): 9 s on 4 vCPUs (AMD EPYC).", "r²SCAN single point, 7 runs: from 8 s (8 atoms, 400 k-points, light settings) to 26 s (8 atoms, 800 k-points, spin-polarised) on 4 vCPUs, summing to 2.0 min.", "r²SCAN single point, 5 runs (spin-polarised): from 11 s (16 atoms, 200 k-points, light settings) to 51 s (32 atoms, 144 k-points, light settings) on 16 vCPUs (AMD EPYC), summing to 2.3 min.", "r²SCAN relaxation, 3 runs (spin-polarised): from 12 s (8 atoms, 400 k-points, 6 steps) to 32 s (16 atoms, 200 k-points, 5 steps) on 16 vCPUs (AMD EPYC), summing to 58 s.", "r²SCAN single point with band energies (16 atoms, 400 k-points, bands at 282 k-points, spin-polarised): 63 s on 16 vCPUs (AMD EPYC).", "r²SCAN single point with density of states (16 atoms, 96 k-points, 768-point k-mesh for the density of states, spin-polarised): 35 s on 16 vCPUs (AMD EPYC).", "r²SCAN+SOC single point with density of states (16 atoms, 96 k-points, 768-point k-mesh for the density of states): 2.2 min on 16 vCPUs (AMD EPYC).", "Together these used 2.0 vCPU-hours."]}}